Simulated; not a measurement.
{"material": "amorphous Al₇₁Y₁₈Si₆P₅ oxide", "family": "silicate glasses and oxynitrides", "design": {"base": "Al", "second": "Si", "second_percent": 6, "third": "P", "third_percent": 5, "fourth": "Y", "fourth_percent": 18, "nitrogen": 0}, "nominal_atomic_percent": {"Al": 27.52, "O": 61.24, "P": 1.94, "Si": 2.33, "Y": 6.98}, "method": "One cell of this glass, which learned potentials quenched from the melt and DFT then relaxed. One cell's values scatter about the glass's. Springs kept the hot anions from pairing. So fast a quench leaves more disorder than a real glass has, and the composition may really crystallise or unmix. VASP then calculated the cells in r²SCAN+rVV10 at one k-point, without spin. A cell counts as relaxed if no force is over 0.15 eV/Å. A learned potential proposes how the ions follow a strain or a field, and directions in which it slides are pinned. That can leave one cell's modulus a fifth too high. The moduli are Voigt's averages, an upper bound. Neighbours are counted within 1.32 times the cation's usual distance to its three nearest anions, and their means are over the cations. The mean bond length averages each kind of bond's median. The formation energy is from the elements' crystals and molecules, whose runs had their own cutoff and k-meshes, with no correction. The electrons' responses are plain r²SCAN's. The spectrum is of independent electrons on a finer mesh, with the empty bands raised by HSE06's shift. Tauc's line is fitted where α is 30,000 to 200,000 per cm, and no gap is given where it ends well below the cells' lowest transitions. The index is at 633 nm, from ε∞ in a finite field, with that spectrum's dispersion.", "check_against_measurements": {"summary": "Against measurements on dense films and bulk glasses of oxides and oxynitrides, this method's mean error, and its root-mean-square error in a change, were: density 1% low and 5% (45 cases); Young's modulus 18% low and 21% (29 cases); index 1% high and 3% (34 cases); dielectric constant κ 3% low and 37% (76 cases); Tauc gap 13% low and 23% (31 cases, and 1 with no value). Over amorphous materials of all sorts, they were 1% high and 2% for 50 bond lengths, and 1% high and 13% for 53 coordination numbers. No formation energy or thermal conductivity was compared.", "properties": {"density": {"bar": "met", "least_change_taken_as_resolved": "12%"}, "Young's modulus": {"bar": "missed, with an error in a change of 21% (23% among films), against a bar of 11% and 64% for predicting no change", "least_change_taken_as_resolved": "26%"}, "refractive index": {"bar": "missed, with an error in a change of 4.1% among films, against a bar of 3.5% and 19% for predicting no change", "least_change_taken_as_resolved": "7%"}, "dielectric constant κ": {"bar": "missed, with an error in a change of 37% (45% among films), against a bar of 15% and 90% for predicting no change", "least_change_taken_as_resolved": "57%"}, "Tauc gap": {"bar": "missed, with an error in a change of 23%, against a bar of 9% and 39% for predicting no change", "least_change_taken_as_resolved": "26%"}, "mean bond length": {"bar": "missed, with an error in a change of 2.7% among films, against a bar of 2% and 22% for predicting no change", "least_change_taken_as_resolved": "4%"}, "mean coordination number": {"bar": "missed, with an error in a change of 13% (15% among films), against a bar of 10% and 69% for predicting no change", "least_change_taken_as_resolved": "17%"}}}, "atoms_in_the_cell": {"Al": 27, "O": 60, "P": 2, "Si": 2, "Y": 7}, "density_g_per_cm3": 3.439, "youngs_modulus_gpa": 112.847, "mean_coordination": 4.737, "mean_bond_length_angstrom": 1.894, "formation_energy_ev_per_atom": -3.288, "bulk_modulus_gpa": 101.104, "shear_modulus_gpa": 42.941, "failures": [], "structure_from_the_learned_potential": {"cubic_cell_side_angstrom": 10.548, "positions_angstrom": {"Al": [[5.436, 2.835, 2.088], [9.007, 8.632, 7.51], [8.347, 3.077, 1.686], [2.293, 5.575, 8.907], [1.557, 1.304, 7.842], [0.774, 6.917, 7.101], [9.768, 5.098, 4.247], [9.66, 1.386, 10.047], [9.446, 2.408, 4.01], [2.884, 3.158, 10.156], [4.307, 3.024, 7.74], [0.651, 8.623, 9.711], [9.94, 2.634, 6.822], [2.473, 9.506, 3.337], [6.468, 0.754, 8.753], [1.807, 3.974, 6.035], [2.395, 0.438, 0.581], [2.633, 9.062, 6.168], [3.512, 10.286, 8.867], [7.494, 3.219, 8.774], [7.213, 0.124, 2.912], [5.074, 7.911, 2.584], [5.354, 10.277, 0.898], [10.198, 10.51, 2.428], [4.274, 3.881, 5.074], [7.053, 8.324, 9.664], [0.261, 4.311, 0.567]], "O": [[8.634, 3.606, 7.476], [5.899, 5.889, 6.243], [10.452, 1.608, 8.442], [5.643, 7.211, 9.801], [4.064, 3.37, 1.084], [9.063, 1.554, 5.576], [3.474, 4.168, 6.657], [2.977, 2.027, 8.644], [8.203, 1.707, 2.801], [8.749, 9.744, 3.068], [3.779, 8.508, 8.877], [6.789, 3.81, 1.403], [4.316, 8.601, 0.793], [6.518, 9.966, 10.058], [5.39, 3.63, 3.673], [4.967, 0.121, 7.968], [7.468, 8.006, 8.024], [8.395, 5.955, 4.898], [8.96, 9.468, 5.935], [9.616, 7.066, 6.954], [9.923, 9.291, 8.77], [1.362, 5.277, 7.198], [4.8, 2.345, 6.019], [5.461, 6.309, 1.895], [5.844, 7.512, 4.21], [4.061, 0.46, 10.461], [9.621, 2.98, 0.472], [1.481, 4.353, 9.873], [5.855, 2.524, 8.564], [0.743, 9.286, 3.198], [3.313, 7.982, 3.05], [2.387, 10.334, 7.403], [0.555, 6.199, 4.185], [7.936, 1.671, 9.582], [1.877, 9.886, 9.907], [6.079, 9.355, 2.287], [1.209, 4.404, 2.03], [4.02, 5.755, 4.64], [3.106, 10.143, 4.85], [6.906, 0.218, 4.699], [9.011, 6.873, 2.45], [10.268, 3.705, 5.216], [1.192, 2.396, 6.542], [4.119, 8.071, 6.193], [9.635, 5.615, 0.39], [2.544, 3.769, 4.37], [7.114, 4.872, 9.167], [1.226, 8.128, 5.934], [0.201, 1.49, 3.277], [8.955, 4.011, 3.092], [7.329, 0.436, 7.221], [3.842, 4.356, 9.095], [0.07, 7.873, 0.704], [1.806, 2.069, 0.505], [3.349, 6.487, 10.321], [2.739, 0.308, 2.268], [1.343, 7.197, 8.772], [10.203, 0.268, 0.72], [5.863, 1.149, 1.937], [8.154, 7.612, 0.246]], "P": [[4.207, 7.737, 10.082], [9.361, 7.016, 0.961]], "Si": [[4.922, 6.891, 5.43], [8.076, 0.274, 5.836]], "Y": [[6.776, 5.483, 3.432], [5.462, 5.059, 0.004], [9.809, 8.086, 4.321], [2.383, 5.92, 3.152], [2.021, 2.453, 2.7], [5.009, 0.272, 5.857], [7.798, 5.818, 7.205]]}}, "structure_relaxed_by_dft": {"cubic_cell_side_angstrom": 10.546, "positions_angstrom": {"Al": [[5.436, 2.838, 2.082], [9.002, 8.626, 7.501], [8.35, 3.069, 1.691], [2.295, 5.575, 8.899], [1.553, 1.3, 7.853], [0.771, 6.917, 7.101], [9.768, 5.092, 4.259], [9.647, 1.387, 10.046], [9.46, 2.402, 4.012], [2.881, 3.161, 10.15], [4.3, 3.028, 7.736], [0.654, 8.627, 9.709], [9.943, 2.624, 6.822], [2.47, 9.502, 3.338], [6.465, 0.76, 8.758], [1.783, 3.969, 6.028], [2.414, 0.439, 0.585], [2.63, 9.057, 6.179], [3.518, 10.282, 8.866], [7.493, 3.22, 8.764], [7.209, 0.128, 2.921], [5.068, 7.908, 2.581], [5.359, 10.276, 0.9], [10.187, 10.505, 2.424], [4.264, 3.888, 5.073], [7.053, 8.322, 9.651], [0.259, 4.311, 0.559]], "O": [[8.629, 3.596, 7.463], [5.878, 5.87, 6.257], [10.445, 1.608, 8.447], [5.647, 7.21, 9.803], [4.062, 3.363, 1.073], [9.076, 1.548, 5.573], [3.456, 4.161, 6.652], [2.978, 2.023, 8.646], [8.204, 1.706, 2.811], [8.741, 9.743, 3.074], [3.792, 8.512, 8.881], [6.794, 3.815, 1.415], [4.321, 8.596, 0.796], [6.517, 9.961, 10.055], [5.369, 3.631, 3.664], [4.969, 0.131, 7.966], [7.458, 8.008, 8.007], [8.383, 5.943, 4.895], [8.949, 9.461, 5.931], [9.611, 7.057, 6.956], [9.924, 9.282, 8.758], [1.362, 5.279, 7.196], [4.799, 2.352, 6.016], [5.461, 6.31, 1.891], [5.836, 7.5, 4.21], [4.072, 0.458, 10.457], [9.622, 2.979, 0.474], [1.48, 4.355, 9.866], [5.85, 2.535, 8.562], [0.741, 9.288, 3.19], [3.31, 7.978, 3.051], [2.386, 10.331, 7.41], [0.549, 6.201, 4.186], [7.924, 1.677, 9.588], [1.883, 9.885, 9.913], [6.067, 9.362, 2.304], [1.214, 4.411, 2.017], [4.009, 5.751, 4.638], [3.108, 10.127, 4.853], [6.899, 0.235, 4.706], [8.998, 6.879, 2.434], [10.289, 3.702, 5.22], [1.197, 2.385, 6.551], [4.108, 8.056, 6.202], [9.639, 5.62, 0.384], [2.533, 3.767, 4.368], [7.125, 4.875, 9.166], [1.22, 8.131, 5.938], [0.21, 1.486, 3.265], [8.975, 4.001, 3.093], [7.34, 0.445, 7.235], [3.84, 4.357, 9.086], [0.075, 7.872, 0.699], [1.807, 2.064, 0.502], [3.351, 6.489, 10.311], [2.756, 0.307, 2.273], [1.345, 7.2, 8.773], [10.163, 0.261, 0.718], [5.87, 1.155, 1.929], [8.167, 7.619, 0.224]], "P": [[4.212, 7.734, 10.081], [9.36, 7.019, 0.951]], "Si": [[4.915, 6.88, 5.432], [8.075, 0.279, 5.842]], "Y": [[6.781, 5.475, 3.413], [5.462, 5.054, 10.538], [9.797, 8.087, 4.31], [2.378, 5.917, 3.155], [2.026, 2.461, 2.693], [5.004, 0.272, 5.859], [7.79, 5.81, 7.195]]}}, "run_times": ["melt and quench on the learned potential PET-MAD-S 1.6 (with VASP's single points, to correct its pressure), 6 runs (98 to 103 atoms): 6,250 to 6,791 s each on 4 vCPUs (AMD EPYC).", "r²SCAN+rVV10 relaxation in VASP, 6 runs (98 to 103 atoms): 202 to 364 s each on 16 vCPUs (AMD EPYC, Intel Xeon).", "r²SCAN response to a field in VASP, 4 runs (98 to 103 atoms): 672 to 1,595 s each on 16 vCPUs (AMD EPYC, Intel Xeon).", "r²SCAN+rVV10 force constants in VASP, 4 runs (98 to 103 atoms): 550 to 657 s each on 16 vCPUs (AMD EPYC, Intel Xeon).", "r²SCAN+rVV10 elastic constants in VASP, 6 runs (98 to 103 atoms): 742 to 1,019 s each on 16 vCPUs (AMD EPYC, Intel Xeon).", "HSE06 levels in VASP, 4 runs (98 to 103 atoms): 138 to 276 s each on 16 vCPUs (AMD EPYC).", "r²SCAN optical spectrum in VASP, 4 runs (98 to 103 atoms): 459 to 659 s each on 16 vCPUs (AMD EPYC, Intel Xeon)."]}